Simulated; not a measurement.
{"formula": "Ni3Rh2Te8", "space_group": "C2/m", "property": "band gap", "method": {"name": "HSE06, without phonons or spin–orbit coupling", "program": "dft", "known_error": "In our tests HSE06 left no gap in two magnets that are measured to have one of about 1 eV or more."}, "notes": ["The calculation keeps the crystal's symmetry, so it could miss a gap that needs orbitals or charges to order, or atoms to pair."], "caution": "The crystal's structure or ground state is in some doubt; see the notes after the results.", "structure": {"cell": {"a": 11.015, "b": 7.945, "c": 6.644, "beta": 90.64}, "sites": [["Ni", "2a", 0, 0, 0], ["Ni", "4h", 0, 0.2528, 0.5], ["Rh", "4i", 0.2634, 0, 0.9776], ["Te", "4i", 0.1208, 0, 0.3395], ["Te", "4i", 0.3695, 0, 0.6296], ["Te", "8j", 0.1192, 0.246, 0.8427]], "relaxed_in": "r²SCAN", "starting_structure": "a calculated one from the Alexandria database"}, "values": {"band_gap_eV": 0.0, "sizes_of_the_largest_moments_within_atomic_spheres_μB": {"Ni": 1.1}}, "ground_state": {"method": "r²SCAN", "program": "dft", "energy_above_hull_meV_per_atom": 77, "band_gap_eV": 0.0, "band_gap_with_spin_orbit_eV": 0.0, "magnetic_order": "antiferromagnetic", "kind_of_order_is_decided_in_this_method": false}, "notes_on_the_results": {"notes": ["The remaining notes are on the crystal's structure and ground state.", "The magnetic order is undecided, since the lowest states are too close to rank with confidence. Only some starts reach its moments, and DFT often gives such a metal moments that the real one lacks, so this one's may not be real."]}, "run_times": {"this_property": ["HSE06 single point with band energies (26 atoms, 24 k-points, bands at 13 k-points, spin-polarised): 5.8 min on 32 vCPUs (Intel Xeon).", "PBEsol+U single point (26 atoms, 6 k-points, spin-polarised): 52 s on 4 vCPUs (Intel Xeon).", "HSE06 single point (26 atoms, 24 k-points, spin-polarised): 3.5 min on 32 vCPUs (Intel Xeon).", "Together these used 5.0 vCPU-hours."]}}